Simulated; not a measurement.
{"formula": "Ga2P3O9F3", "space_group": "P6_3/m", "property": "relaxed structure and formation energy", "method": {"name": "r²SCAN", "program": "dft", "known_error": "On oxides and halides in our tests, it missed measured formation enthalpies by 0.07 eV per atom and volumes by 1% on average. Its competing phases and elements may have used one too. Put on one zero, their energies agreed within 0.13 meV per atom in nine of ten, but about one magnetic run in fifty ended in another state."}, "notes": ["A learned potential took the relaxation's first steps, and DFT finished it. No distortion of lower symmetry was looked for, except any that an order of spins or orbitals brings, so the crystal may be unstable against one.", "The hull is built from a list of measured and predicted phases of these elements, in the same method. Most of those were relaxed by a learned potential and then loosely by DFT, which in a few left the potential's cell as it was.", "A label such as O1 counts that element's sites, in the structure's order.", "Our list of phases has no other structure of this formula, so none was compared.", "The gap in r²SCAN is typically 20 to 30% too narrow, by our tests."], "values": {"formation_energy_eV_per_atom": -2.45, "energy_above_hull_meV_per_atom": 0, "cohesive_energy_eV_per_atom": 5.04, "band_gap_eV": 5.93, "gap_is_direct": false, "least_direct_gap_eV": 5.99, "density_g_per_cm3": 3.37, "volume_Å3_per_atom": 12.55, "magnetic_order": "none", "dimensions_of_bonding": 3, "is_polar": false, "nearest_neighbours_Å": {"P–O": 1.5, "P–F": 1.53, "Ga–O": 1.89}, "neighbours": {"Ga": "6 O (3 at 1.89 and 3 at 2.05 Å) [GaO₆ octahedron, angles 75 to 99°]", "P": "3 O (2 at 1.50 and 1 at 1.54 Å) and 1 F at 1.53 Å", "O1": "1 P at 1.54 Å and 2 Ga at 2.05 Å", "O2": "1 P at 1.50 Å and 1 Ga at 1.89 Å (P–O–Ga 145°)", "F": "1 P at 1.53 Å"}, "shortest_distances_of_other_pairs_Å": {"Ga–Ga": 2.91}, "lowest_mixture_of_other_formulas": [{"formula": "GaP3O9", "space_group": "Cc", "share_of_atoms": 0.765, "formation_energy_eV_per_atom": -2.287, "structure_is_from": "the Materials Project"}, {"formula": "GaF3", "space_group": "R-3c", "share_of_atoms": 0.235, "formation_energy_eV_per_atom": -2.903, "structure_is_from": "the Materials Project"}], "energy_above_that_mixture_meV_per_atom": -18}, "structure": {"cell": {"a": 8.246, "c": 7.247}, "sites": [["Ga", "4f", "1/3", "2/3", 0.0495], ["P", "6h", 0.3742, 0.0435, 0.25], ["O", "6h", 0.1381, 0.5226, 0.25], ["O", "12i", 0.1533, 0.7039, 0.5744], ["F", "6h", 0.0253, 0.1893, 0.25]], "relaxed_in": "r²SCAN", "before_relaxation": {"source": "a guess, made by putting other elements into another crystal's structure, and relaxing or resizing it with learned potentials", "space_group": "P6_3/m", "cell": {"a": 8.257, "c": 7.267}, "sites": [["Ga", "4f", "1/3", "2/3", 0.0495], ["P", "6h", 0.3749, 0.0443, 0.25], ["O", "6h", 0.1375, 0.5223, 0.25], ["O", "12i", 0.1539, 0.7042, 0.5747], ["F", "6h", 0.0232, 0.1881, 0.25]]}}, "notes_on_the_results": {"notes": ["Through its 6 O, Ga shares a face with 1 Ga, and corners with 6 P. Through its 3 O and 1 F, P shares corners with 4 Ga.", "The formation energy is relative to α-Ga, black P (measured enthalpies usually start from red P or else from white P, which lies higher), O₂ molecules and F₂ molecules.", "The relaxed crystal is itself among the listed phases, one built by analogy with a form of Ga₂H₃P₃O₉.", "No moments survive from a start with parallel spins.", "The band gap is indirect, from K to Γ. The least direct gap lies at Γ."]}, "run_times": {"relaxation_and_ground_state": ["The learned potential PET-MAD, first guess at the structure, which DFT may not use (34 atoms): 13 s on 4 vCPUs (AMD EPYC).", "r²SCAN single point, 2 runs (34 atoms): 6 s (5×5×5 k-mesh) and 12 s (36 k-points, spin-polarised) on 16 vCPUs (AMD EPYC).", "r²SCAN relaxation (34 atoms, 36 k-points, 7 steps): 15 s on 16 vCPUs (AMD EPYC).", "r²SCAN single point with band energies, 2 runs (34 atoms, 36 k-points): 12 s (bands at 18 k-points) and 14 s (bands at 48 k-points) on 16 vCPUs (AMD EPYC).", "Together these used 17 vCPU-minutes."]}}